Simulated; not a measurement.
{"formula": "Sr2TiO(PO4)2", "space_group": "Cc", "property": "point defect", "of": {"defect": "Sr on Ti's site"}, "method": {"name": "HSE06 supercell at one k-point, with the atoms held where r²SCAN left them after a search in PBEsol, and corrected for its size", "program": "VASP 6.6.1, with our DFT code for the band gap and the permittivities, and pydefect 0.10.1 for the correction"}, "notes": ["Charges from +4 to −2 were calculated, in a supercell of 84 atoms whose images lie 9.8 Å apart. There, at one mean-value k-point, away from Γ, VASP relaxed 22 defect structures with PBEsol, and then, with r²SCAN, the best at each charge that the defect held. A relaxation stops, often at its first step in the second functional, once it is predicted to gain under 4 meV more in the first or 8 meV in the second, and that gain is counted. One that runs out of steps may have up to 50 meV left. The size correction (after Kumagai and Oba) uses a static permittivity of 12 to 22 by axis.", "Only the nearest neighbours are listed, so longer bonds may be left out.", "In such a compound of Ti, HSE06's gap may be too wide as well as too narrow, and the levels' depths err with it.", "The remaining notes are on the crystal's structure and ground state.", "In a wide-gap oxide of Ti, V, Nb, Ta, Mo or W, the gap in r²SCAN is typically 0 to 15% below the measured edge of absorption, by our tests."], "caution": "Some of these results are doubtful; see the notes after them.", "structure": {"cell": {"a": 7.376, "b": 15.866, "c": 6.767, "beta": 120.54}, "sites": [["Sr", "4a", -0.0018, 0.0444, -0.0021], ["Sr", "4a", 0, 0.3758, 0.5], ["Ti", "4a", 0.2342, 0.2474, 0.2357], ["P", "4a", -0.0007, 0.1626, 0.5003], ["P", "4a", -0.0006, 0.4236, 0.0001], ["O", "4a", 0.0017, 0.2075, 0.0037], ["O", "4a", 0.11, 0.1068, 0.7135], ["O", "4a", 0.1219, 0.3643, 0.214], ["O", "4a", 0.1563, 0.2224, 0.4769], ["O", "4a", 0.1628, 0.4769, 0.9858], ["O", "4a", 0.3371, 0.0233, 0.5168], ["O", "4a", 0.3433, 0.2771, 0.0221], ["O", "4a", 0.3774, 0.1349, 0.2853], ["O", "4a", 0.3889, 0.3935, 0.7876]], "relaxed_in": "r²SCAN", "starting_structure": "a calculated one from the Materials Project"}, "values": {"host_band_gap_eV": 4.54, "stable_charges": null, "transition_levels": [{"charges": "+3/-1", "above_valence_band_eV": null, "below_conduction_band_eV": null}, {"charges": "-1/-2", "above_valence_band_eV": 1.4, "below_conduction_band_eV": 3.13}]}, "ground_state": {"method": "r²SCAN", "program": "our DFT code", "energy_above_hull_meV_per_atom": 0, "magnetic_order": "none"}, "notes_on_the_results": {"notes": ["VASP then ran HSE06 on seven of the defect's structures and on the perfect cell, with the atoms held. Those are the states that were stable in r²SCAN or might become so, and the hybrid hasn't tested any other charge. The valence-band top is the perfect cell's highest level, moved by r²SCAN's step from its k-point to the true top, and the gap of 4.5 eV is HSE06's by our DFT code.", "The study in r²SCAN has these doubts. The closed shell at a charge of +2 came out unstable beside a stable open one, from whose structure it wasn't started. So a lower form or spin of it may have been missed, and its energy and levels aren't settled. The closed shell at a charge of 0 came out unstable beside a stable open one, from whose structure it wasn't started. So a lower form or spin of it may have been missed, and its energy and levels aren't settled. The hybrid ran only on its structures, so a level beside a charge of +2 and 0 isn't settled here either.", "As the Fermi level rises through the gap, the defect's charge seems to go from +3 to −1, then −2. (+3/−1) isn't settled, and came out 1.07 eV above the valence-band top and 3.47 eV below the conduction-band bottom. It takes more than one electron at once (negative U), and there the charge +2 lies 0.33 eV higher, +1 lies 0.66 eV higher and 0 lies 0.28 eV higher. (−1/−2) lies 1.40 eV above the valence-band top and 3.13 eV below the conduction-band bottom.", "Counting from the valence-band top, the study from r²SCAN's energies, in the same gap, has (+3/−1) at 1.02 eV; (−1/−2) at 1.42 eV. Not all of that study's levels are settled.", "At a charge of −2, it has 6 O at 2.34 to 2.43 Å, where Ti had 6 O at 1.75 to 2.03 Å. At a charge of −1, with one unpaired electron and 80% of the atoms' spin on one O, it has 6 O at 2.32 to 2.44 Å, where Ti had 6 O at 1.75 to 2.03 Å. At a charge of +3, with one unpaired electron and 65% of the atoms' spin on one O, it has 9 O at 2.38 to 2.85 Å, where Ti had 6 O at 1.75 to 2.03 Å, and lies 1.1 Å off the site, and one O atom has moved 1.6 Å away from the defect's site, and two O have formed a bond of 1.36 Å.", "At a charge of +3, HSE06 leaves a force of 1.2 eV/Å, net of any in the perfect cell, on an atom, so that state might gain up to some tenths of an eV by relaxing."], "on_the_method": {"known_error": "This sort of defect wasn't checked systematically, but donors' levels deeper than 0.1 eV were 0.3 eV from measured ones on average, and anion vacancies' 0.5 eV."}}, "run_times": {"this_property": ["Our DFT code, r²SCAN single point (28 atoms, 36 k-points): 34 s on 4 vCPUs (Intel Xeon).", "Our DFT code, r²SCAN single point (28 atoms, 120 k-points): 10 s on 16 vCPUs (AMD EPYC).", "Our DFT code, HSE06 single point with band energies (28 atoms, 20 k-points, bands at 1 k-point): 56 s on 16 vCPUs (AMD EPYC).", "Our DFT code, r²SCAN single point with band energies (28 atoms, 60 k-points, bands at 4 k-points): 17 s on 16 vCPUs (Intel Xeon).", "Our DFT code, r²SCAN DFPT Γ-point phonons, permittivity and Born charges with their ground state (28 atoms, 36 k-points, further k-points of its own for the field's response): 4.5 min on 16 vCPUs (Intel Xeon).", "pydefect, finite-size charge corrections, 31 runs: 2 to 4 s each on 4 vCPUs, summing to 78 s.", "Its runs, timed or not, include those on the perfect crystal, and the semilocal search for the defect's structures."]}}